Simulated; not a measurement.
{"formula": "MoP", "space_group": "P-6m2", "property": "lattice thermal conductivity", "of": {"temperature_K": 600}, "method": {"name": "the phonons' Boltzmann equation with three-phonon, four-phonon and isotope scattering but none by electrons, and wave-like tunnelling between branches, on forces from r²SCAN", "program": "The DFT code, phono3py 4.13 and FourPhonon 1.3, with our own scripts for the force constants", "known_error": "In our test on six metals, against the lattice's part in published calculations that have the electrons' scattering, three came within 15% and three were about 2 to 4 times too high, and four carbides and nitrides that we checked for their high values were 4 to 9 times too high."}, "notes": ["The conductivity is a mean over directions, for the perfect lattice as it is at 0 K, whether or not that survives to this temperature.", "The force constants were fitted to the forces in 86 randomly displaced supercells, without the long-range forces of Born charges, which need a gap.", "In r²SCAN the crystal has no gap, or one of under 0.1 eV. Heat that electrons carry, which is most of a good metal's, is left out, and so is their scattering of phonons. In our test, InAs, InSb and black phosphorus, whose calculated gaps are under 0.1 eV, came within 13% of their measured conductivities. Cu, TiC and θ-TaN came within 15% of the lattice's part in published calculations that have that scattering, but W was 4 times as high. Al was about 2 to 3.5 times as high as published even without it.", "The strongest bonds set the cubic forces' share, which says little of a loosely held atom.", "The carriers' medians are weighted by the heat that each mode carries, and that of the free path needn't be the product of the other two. These medians follow whichever modes still carry the heat, so more scattering can raise them.", "Branches are counted from the lowest at each wavevector.", "The phonons' mesh has 10,143 wavevectors, and a listed mode's share of the heat is that of all its equivalent wavevectors together. The modes nearest Γ also stand for the longer waves that the mesh misses, so their shares, and those of the lowest frequencies, depend on the mesh.", "The grains' walls are taken to scatter every phonon.", "The heat capacity and the diffusivity too are the vibrations' alone.", "The supercells' electrons are smeared by 0.2 eV, which weakens any anomaly that comes from the Fermi surface.", "Wavevectors q are in the reciprocal axes of the conventional cell."], "caution": "Some of these results are doubtful; see the notes after them.", "structure": {"cell": {"a": 3.235, "c": 3.182}, "sites": [["Mo", "1a", 0, 0, 0], ["P", "1d", "1/3", "2/3", 0.5]], "relaxed_in": "r²SCAN", "starting_structure": "a measured one from the Crystallography Open Database"}, "values": {"conductivity_W_per_m_K": 24, "conductivity_by_axis_W_per_m_K": {"a": 19, "b": 19, "c": 33}, "isotopically_pure_conductivity_W_per_m_K": 25, "conductivity_in_100_nm_grains_W_per_m_K": 15, "lattice_thermal_diffusivity_mm2_per_s": 8.6, "isochoric_heat_capacity_MJ_per_m3_K": 2.75, "heat_carriers": {"median_free_path_nm": 43, "median_speed_km_per_s": 3.9, "median_lifetime_ps": 11, "percent_of_heat_capacity_that_carries_half_the_heat": 3.2}, "frequency_below_which_heat_is_carried_cm-1": {"50%": 121, "90%": 228}, "percent_of_heat_by_frequency_cm-1": {"0 to 50": 14, "50 to 100": 23, "100 to 150": 29, "150 to 200": 19, "200 to 250": 7, "250 to 300": 1, "300 to 350": 2, "over 350": 5}, "percent_of_heat_by_branch": {"1": 39, "2": 22, "3": 33, "4": 3, "5": 2, "6": 1}, "modes_that_carry_the_most_heat": [{"branch": 3, "at": "q = (0, 0, 1/23)", "equivalent_wavevectors": 2, "frequency_cm-1": 38, "speed_km_per_s": 8.3, "lifetime_ps": 370, "percent_of_heat": 4.9}, {"branch": 1, "at": "q = (1/21, 0, 1/23)", "equivalent_wavevectors": 12, "frequency_cm-1": 31, "speed_km_per_s": 4.2, "lifetime_ps": 130, "percent_of_heat": 2.6}, {"branch": 3, "at": "q = (1/21, 0, 0)", "equivalent_wavevectors": 6, "frequency_cm-1": 40, "speed_km_per_s": 7.0, "lifetime_ps": 70, "percent_of_heat": 2.4}, {"branch": 3, "at": "q = (1/21, 0, 1/23)", "equivalent_wavevectors": 12, "frequency_cm-1": 57, "speed_km_per_s": 7.8, "lifetime_ps": 20, "percent_of_heat": 1.4}, {"branch": 3, "at": "q = (1/21, 1/21, 0)", "equivalent_wavevectors": 6, "frequency_cm-1": 68, "speed_km_per_s": 6.7, "lifetime_ps": 62, "percent_of_heat": 1.4}, {"branch": 3, "at": "q = (1/21, 0, 2/23)", "equivalent_wavevectors": 12, "frequency_cm-1": 87, "speed_km_per_s": 7.9, "lifetime_ps": 22, "percent_of_heat": 1.2}, {"branch": 1, "at": "q = (1/21, 0, 0)", "equivalent_wavevectors": 6, "frequency_cm-1": 23, "speed_km_per_s": 4.0, "lifetime_ps": 110, "percent_of_heat": 1.2}, {"branch": 3, "at": "q = (2/21, 1/21, 1/23)", "equivalent_wavevectors": 24, "frequency_cm-1": 110, "speed_km_per_s": 6.5, "lifetime_ps": 12, "percent_of_heat": 0.9}], "heat_capacity_weighted_anharmonic_linewidth_percent_of_frequency": 0.76, "cubic_forces_at_classical_thermal_displacements_percent_of_harmonic": 16, "four_phonon_percent_of_heat_carrying_phonons_scattering": 6, "tunnelling_percent_of_conductivity": 0}, "ground_state": {"method": "r²SCAN", "program": "dft", "energy_above_hull_meV_per_atom": 0, "magnetic_order": "none"}, "notes_on_the_results": {"notes": ["Its phonons live so long that scattering by electrons, which is left out, may well dominate. So the conductivity may be several times too high, and fall too fast with temperature.", "The conductivity would be 7% higher without four-phonon scattering, and 4% lower in the relaxation-time approximation.", "Our own correction for the longest sound waves, which phono3py's mesh samples poorly, gives 6% of the conductivity.", "A separate calculation of its harmonic spectrum, by frozen waves, found no imaginary mode at its own wavevectors."]}, "run_times": {"this_property": ["Drawing of randomly displaced supercells: 2 s on 4 vCPUs (Intel Xeon).", "r²SCAN single point, 86 runs: from 7 s (18 atoms, 72 k-points) to 55 s (30 atoms, 144 k-points) on 16 vCPUs, summing to 25 min.", "r²SCAN single point, 4 runs: from 16 s (16 atoms, 72 k-points) to 41 s (18 atoms, 4×4×4 k-mesh) on 4 vCPUs, summing to 1.8 min.", "phono3py and FourPhonon, phonon Boltzmann transport with three-phonon scattering and randomly sampled four-phonon processes, after a fit of force constants to given forces (2 atoms, 10,143 three-phonon q-points): 7.5 min on 16 vCPUs (AMD EPYC).", "Together these used 8.9 vCPU-hours."]}}